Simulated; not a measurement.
{"formula": "AlAsO4", "space_group": "P3_121", "property": "surface energy and band edges", "of": {"face": "(1 0 -1 0)", "terminations": ["half a plane of AlAs, with 2 O at 0.50 Å beneath it as cut", "half a plane of AlAs, with 2 O at 0.50 Å beneath it as cut"]}, "method": {"name": "r²SCAN on a slab, with HSE06 for the band edges that are marked so", "program": "dft", "known_error": "In our tests on ten faces, ionisation energies were on average 0.4 eV off in HSE06 and 0.8 in r²SCAN, and up to 1.1 and 1.7 too low (MgO), and seven faces' affinities 0.3 and 0.4 eV off on average, and up to 0.9 and 1.2; the surface energy is untested."}, "notes": ["The cut parts groups that share a corner in the crystal, and leaves the bridging O on only one of them. Such a face may bond again in a way that wasn't found, and lie much lower.", "The band edges are the crystal's own, and leave out the face's states in the gap, which either side may hold.", "The cut leaves half of one plane on each side, and a face that ends in a whole plane can have very different values.", "The slab's two sides end in the same planes, but their atoms may lie differently, so its energy and stress are their means, and any pair of numbers has one for each.", "The slab is bare and stoichiometric. A learned potential (PET-OMat) chose its cut and starting positions, from which r²SCAN relaxed it, with its middle held. A reconstruction may have been missed.", "The remaining notes are on the crystal's structure and ground state.", "The gap in r²SCAN is typically 20 to 30% too narrow, by our tests."], "caution": "Some of these results are doubtful; see the notes after them.", "structure": {"cell": {"a": 5.039, "c": 11.272}, "sites": [["Al", "3a", 0.458, 0, "1/3"], ["As", "3b", 0.456, 0, "5/6"], ["O", "6c", 0.1094, 0.7024, 0.2807], ["O", "6c", 0.1185, 0.7143, 0.7864]], "relaxed_in": "r²SCAN", "starting_structure": "a measured one from the Crystallography Open Database", "slab": {"atoms": 180, "thickness_A": 21.8, "surface_cell": {"a": 10.08, "b": 11.27, "gamma": 90.0}}}, "values": {"mean_surface_energy_J_per_m2": 1.25, "ionisation_energy_eV": [8.48, 8.48], "electron_affinity_eV": [3.46, 3.46], "ionisation_energy_hse06_eV": [9.35, 9.35], "electron_affinity_hse06_eV": [3.07, 3.07], "filled_surface_states_above_valence_top_eV": 2.12, "empty_surface_states_below_conduction_bottom_eV": 0.21, "mean_tensile_surface_stress_averaged_over_directions_N_per_m": 1.0, "outer_atoms_move_out_from_slab_middle_A": [{"As": -0.17, "Al": -0.91}, {"As": -0.17, "Al": -0.91}]}, "ground_state": {"method": "r²SCAN", "program": "dft", "energy_above_hull_meV_per_atom": 0, "magnetic_order": "none"}, "notes_on_the_results": {"notes": ["Relaxing forms new O–O bonds of 1.49 Å.", "It moves Al atoms by up to 1.8 Å, so the values are of a face that has rearranged, and may no longer end as it was cut.", "The face's states suggest that broken As–O bonds are left dangling, and a face that rebonds can have a far lower energy and other band edges.", "The cut breaks 3.5 Al–O (1.75 Å) and 3.5 As–O (1.67 to 1.68 Å) bonds per nm², for the two new faces together."]}, "run_times": {"this_property": ["The learned potential PET-OMat, first guess at the structure, which DFT may not use (18 atoms): 8 s on 4 vCPUs (AMD EPYC).", "The learned potential PET-OMat, screening and relaxations of candidate slabs, 4 runs: from 4.5 min (at most 128 atoms, 1 face) to 16 min (at most 128 atoms, 12 faces) on 16 vCPUs (AMD EPYC), summing to 32 min.", "r²SCAN relaxation in a fixed cell, 6 runs (cell with vacuum): from 31 s (54 atoms, 8 k-points, 6 steps) to 3.7 min (180 atoms, 4 k-points, 11 steps) on 16 vCPUs (AMD EPYC), summing to 11 min.", "r²SCAN single point, 14 runs: from 22 s (54 atoms, 8 k-points, cell with vacuum) to 16 min (180 atoms, 30 k-points, cell with vacuum) on 16 vCPUs, summing to 49 min.", "r²SCAN single point, 4 runs: from 20 s (18 atoms, 56 k-points) to 53 s (54 atoms, 3 k-points, cell with vacuum) on 4 vCPUs (AMD EPYC), summing to 2.5 min.", "r²SCAN single point with band energies, 3 runs (cell with vacuum): from 82 s (90 atoms, 8 k-points, bands at 18 k-points) to 4.4 min (180 atoms, 4 k-points, bands at 14 k-points) on 16 vCPUs (AMD EPYC), summing to 9.9 min.", "r²SCAN single point with band energies (18 atoms, 36 k-points, bands at 1 k-point): 8 s on 4 vCPUs (AMD EPYC).", "HSE06 single point with band energies (18 atoms, 36 k-points, bands at 1 k-point): 26 s on 16 vCPUs (AMD EPYC).", "HSE06 single point, 2 runs (cell with vacuum): 6.8 min (54 atoms, 3 k-points) and 33 min (108 atoms, 2 k-points) on 16 vCPUs (AMD EPYC).", "HSE06 single point (108 atoms, 4 k-points, cell with vacuum): 59 min on 32 vCPUs (AMD EPYC).", "Together these used 69 vCPU-hours.", "These runs were for 3 cuts of its faces together."]}}